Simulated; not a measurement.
{"formula": "Li2CeBiSe4", "space_group": "P2/m", "property": "Bader charges", "method": {"name": "r²SCAN, with Bader's analysis of the density", "program": "our DFT code", "known_error": "In our tests on over 100 crystals, our DFT code's and VASP's mean charges of an element differed by 0.01 e in the median, and by about 0.3 e at most, in perchlorates, where our DFT code's match a calculation with all the electrons."}, "notes": ["Sites are numbered by element in the order of the structure's list, and are given only where an element's atoms differ by 0.05 e or more.", "A Bader charge is not an oxidation state: in a salt it's usually smaller, and in an alloy it also counts how the atoms share the space.", "Our own script averages the atoms' charges, and gives any maximum of the density on a bond between two like atoms of a non-metal or metalloid to those atoms.", "The remaining notes are on the crystal's structure and ground state.", "r²SCAN leaves the 4f electron of trivalent Ce at the Fermi level, which can make an insulator a metal. A partly filled 4f shell has several states in r²SCAN, and a calculation can end in one that is up to 0.1 eV per atom above the lowest.", "The ground state leaves out spin–orbit coupling, which may narrow or close its gap.", "Beside the open 4f shell of trivalent Ce, Eu or Yb, the gap in r²SCAN usually opens at the 4f levels, and was 4 to 8 times too narrow in our tests on five oxides.", "r²SCAN can choose the wrong magnetic order, or give one to a crystal that really has none."], "caution": "The crystal's structure or ground state is in some doubt; see the notes after the results.", "values": {"mean_charges_e": {"Li": 0.91, "Ce": 1.79, "Bi": 1.18, "Se": -1.2}, "charges_of_unlike_sites_e": {"Se1": -1.25, "Se2": -1.15}, "mean_basin_volumes_Å3": {"Li": 4.2, "Ce": 21.0, "Bi": 23.3, "Se": 36.6}}, "structure": {"cell": {"a": 6.998, "b": 4.188, "c": 7.242, "beta": 110.21}, "sites": [["Li", "1a", 0, 0, 0], ["Li", "1f", 0, 0.5, 0.5], ["Ce", "1e", 0.5, 0.5, 0], ["Bi", "1g", 0.5, 0, 0.5], ["Se", "2m", 0.24, 0, 0.7438], ["Se", "2n", 0.2384, 0.5, 0.2494]], "relaxed_in": "r²SCAN", "starting_structure": "a calculated one from the Alexandria database"}, "ground_state": {"method": "r²SCAN", "program": "our DFT code", "energy_above_hull_meV_per_atom": null, "magnetic_order": "antiferromagnetic", "kind_of_order_is_decided_in_this_method": false}, "notes_on_the_results": {"notes": ["The remaining notes are on the crystal's structure and ground state.", "The magnetic order is undecided, since the lowest states are too close to rank with confidence.", "The f electrons can settle in several states here, and a plain start needn't reach the lowest. So after a first relaxation and search of the magnetic orders, our DFT code searched for it, on coarse settings and with no symmetry imposed. The r²SCAN structure and order were then found again, starting from that search's orbitals. A lower state may still exist, as in a larger cell. The crystal isn't compared with competing phases, since their orbitals weren't searched in that way. The ground state wasn't run with spin–orbit coupling, since such a run can't be started from chosen orbitals here."]}, "run_times": {"this_property": ["Our DFT code, r²SCAN single point with Bader charges (16 atoms, 120 k-points, spin-polarised): 27 min on 4 vCPUs (Intel Xeon)."]}}